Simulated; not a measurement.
{"formula": "Y3PdGa5", "space_group": "P-62m", "property": "electric field gradients and quadrupole couplings", "method": {"name": "r²SCAN", "program": "our DFT code", "known_error": "In our tests on 74 crystals, 83 quadrupole couplings of various elements lay typically 10% from the measured ones, and within 25% four times in five, though small ones can be far off."}, "notes": ["The gradients are for atoms at rest. Vzz is the tensor's principal value of largest size. A coupling is the size of eQVzz/h, for the isotope's tabulated quadrupole moment Q (Stone, IAEA, INDC(NDS)-0833, 2021). A site's number counts its element's sites in the structure's order.", "The gradient at Pd is what is left of large parts that cancel. In our repeats of gradients over 0.3 × 10²¹ V/m² that passed our other checks, our DFT code's and VASP's sizes differed by over a quarter at 3 of 36 sites of Pd and 12 of 55 of Pt."], "caution": "Some of these results are doubtful; see the notes after them.", "structure": {"cell": {"a": 6.918, "c": 4.283}, "sites": [["Y", "3f", 0.4158, 0, 0], ["Pd", "1a", 0, 0, 0], ["Ga", "2d", "1/3", "2/3", 0.5], ["Ga", "3g", 0.7591, 0, 0.5]], "relaxed_in": "r²SCAN", "starting_structure": "a guess, made by putting other elements into another crystal's structure, and relaxing or resizing it with learned potentials"}, "values": {"sites": {"Y": {"Vzz_1e21_V_per_m2": -4.78, "asymmetry": 0.24}, "Pd": {"Vzz_1e21_V_per_m2": 0.03}, "Ga1": {"Vzz_1e21_V_per_m2": -9.04, "asymmetry": 0.0, "Vzz_axis": "along c", "isotope": "69Ga", "quadrupole_coupling_size_MHz": 37.4, "highest_NQR_line_MHz": 18.7}, "Ga2": {"Vzz_1e21_V_per_m2": -6.16, "asymmetry": 0.21, "Vzz_axis": "along c", "isotope": "69Ga", "quadrupole_coupling_size_MHz": 25.5, "highest_NQR_line_MHz": 12.8}}}, "ground_state": {"method": "r²SCAN", "program": "our DFT code", "energy_above_hull_meV_per_atom": 2, "magnetic_order": "none"}, "notes_on_the_results": {"notes": ["By Löwdin's projections, Ga1's p orbital along the axis of Vzz holds 0.98 electrons, and the two across it 0.74 each on average; Ga2's p orbital along the axis of Vzz holds 0.92 electrons, and the two across it 0.70 each on average. These counts move charge from anions to cations, so they compare only between sites with like neighbours, and to about 0.03 electron. In our tests such counts followed large changes of a gradient, but not always those of about 10%.", "At Y and Pd, a coarser mesh of k-points may change the gradient by up to a quarter, or by 0.04 × 10²¹ V/m² where it is small.", "At Pd the asymmetry comes out as 0.00, and 105Pd's coupling and highest NQR line as 0.423 and 0.127 MHz. Only Vzz is given as a value, and it shows only that the gradient is near zero, since in a metal so small a one may be mostly the k-mesh's noise."]}, "run_times": {"this_property": ["Our DFT code, r²SCAN single point with electric field gradients (9 atoms, 2,736 k-points): 23 s on 16 vCPUs (AMD EPYC).", "Our DFT code, r²SCAN single point with electric field gradients (9 atoms, 1,215 k-points): 28 s on 4 vCPUs (AMD EPYC).", "Our DFT code, r²SCAN single point (9 atoms, 588 k-points): 22 s on 4 vCPUs (AMD EPYC).", "Together these used 9.5 vCPU-minutes."]}}